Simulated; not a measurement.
{"formula": "Nb2V2Mo3", "space_group": "C2/m", "property": "orbital make-up of the electronic states", "method": {"name": "r²SCAN, with Löwdin's projections of the states", "program": "our DFT code", "known_error": "In our tests on 61 crystals, our DFT code and VASP agreed within 0.05 eV on a centre and 1 point on a share nine times in ten, but another choice of orbitals often changes a share by 10 to 60% of itself, and typically moves a centre by 0.1 eV, or by 0.3 for an early metal's d and 0.7 for a metal's p."}, "notes": ["Our DFT code projects the states on free atoms' orbitals, made orthogonal by Löwdin's method, and our own script averages over energy, so counts and shares are approximate.", "A shell's centre is the mean energy of the middle 80% of its filled states, over all its element's atoms, and its marks are the means around their 10% and 90% points. Its count includes its share of the bonds, so a formally empty shell has one too.", "Energies are from the Fermi level, and states are counted down to −17 eV. A shell may have gaps between its marks, so its centre is a mean and needn't be a level. Weight in a distant band can pull a mark far out, and the centre too.", "Densities of states are of both spins, and are converged to about 5%, except beside narrow peaks and in dips. Those at the Fermi level are averaged over about 0.1 eV, so beside a steep edge they take in its tail.", "The rest of the states lies in shells that aren't named, such as most elements' outer s, or in no orbital, as between the atoms. Most metals' empty p shells aren't projected on, so their neighbours' counts and shares take in part of that weight."], "values": {"filled_shells": {"Nb 4d": {"electrons_per_atom": 4.3, "centre_eV": -2.0, "lower_mark_eV": -3.8, "upper_mark_eV": -0.5}, "V 3d": {"electrons_per_atom": 3.9, "centre_eV": -1.47, "lower_mark_eV": -3.3, "upper_mark_eV": -0.3}, "Mo 4d": {"electrons_per_atom": 5.3, "centre_eV": -2.25, "lower_mark_eV": -3.9, "upper_mark_eV": -0.7}}, "states_at_the_fermi_level_per_eV_per_atom": 0.73, "mean_states_per_eV_per_atom_in_ranges_from_the_fermi_level": {"−1.5 to 0 eV": 1.3, "−0.3 to 0 eV": 1.0, "0 to 0.3 eV": 0.61, "0 to 1.5 eV": 0.64}, "shares_at_the_fermi_level_percent": {"V 3d": 37, "Mo 4d": 24, "Nb 4d": 22, "the rest": 17}, "states_at_the_fermi_level_per_eV_per_atom_of_its_element": {"Nb 4d": 0.55, "V 3d": 0.96, "Mo 4d": 0.41}}, "structure": {"cell": {"a": 18.007, "b": 4.361, "c": 2.785, "beta": 95.2}, "sites": [["Nb", "4i", 0.29, 0, 0.8512], ["V", "4i", 0.4345, 0, 0.2939], ["Mo", "2a", 0, 0, 0], ["Mo", "4i", 0.1376, 0, 0.4201]], "relaxed_in": "r²SCAN", "starting_structure": "a calculated one from the Alexandria database"}, "ground_state": {"method": "r²SCAN", "program": "our DFT code", "energy_above_hull_meV_per_atom": 54, "magnetic_order": "none"}, "notes_on_the_results": {"notes": ["Within 1.5 eV of the Fermi level the density of states, per eV and atom and averaged over about 0.1 eV, is highest (1.51) at −0.80 eV. It stays above half of that from −2.48 to −0.03 eV, which reaches beyond those 1.5 eV. Within 1.5 eV of the Fermi level it is lowest (0.50) at +0.55 eV."]}, "run_times": {"this_property": ["Our DFT code, r²SCAN single point with density of states (7 atoms, 1,053 k-points, 6,144-point k-mesh for the density of states): 62 s on 16 vCPUs (AMD EPYC)."]}}